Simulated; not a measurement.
{"formula": "KH3P2O6", "space_group": "P2_1/c", "property": "effective masses", "method": {"name": "r²SCAN without spin–orbit coupling or phonons, as the bare bands' conductivity masses, averaged over each edge's carriers at 300 K", "program": "The DFT code and BoltzTraP2 26.3.1", "known_error": "We have no test on bands as narrow as its holes', whose masses depend strongly on the functional, and whose real carriers often hop as small polarons, while in our tests the electrons' masses of 12 semiconductors were 8% off HSE06's."}, "notes": ["A carrier's mass is the harmonic mean over directions.", "The distance to the next band is the least at one k-point, among the states within 0.1 eV of the edge.", "A density-of-states mass gives the effective density of states at 300 K, and can lie under the conductivity mass where a band isn't parabolic.", "Values are capped at 50 mₑ. A heavier mass is only rough, and the interpolation's noise can make it far too light.", "Coordinates of k are in the reciprocal axes of the conventional cell.", "The remaining notes are on the crystal's structure and ground state.", "The gap in r²SCAN is typically 20 to 30% too narrow, by our tests."], "structure": {"cell": {"a": 7.022, "b": 11.076, "c": 10.256, "beta": 130.17}, "sites": [["K", "4e", 0.0786, 0.2449, 0.0048], ["H", "4e", 0.0682, 0.5763, 0.3439], ["H", "4e", 0.3361, 0.5106, 0.1673], ["H", "4e", 0.3634, 0.7166, 0.8876], ["P", "4e", 0.31, 0.5284, 0.9416], ["P", "4e", 0.4765, 0.585, 0.5422], ["O", "4e", 0.138, 0.0767, 0.3473], ["O", "4e", 0.2, 0.5811, 0.4736], ["O", "4e", 0.2447, 0.6376, 0.8251], ["O", "4e", 0.3203, 0.5773, 0.0889], ["O", "4e", 0.3489, 0.0892, 0.7656], ["O", "4e", 0.4917, 0.3155, 0.544]], "relaxed_in": "r²SCAN", "starting_structure": "a measured one from the Crystallography Open Database"}, "values": {"electron_mass_mₑ": 2.3, "electron_masses_by_direction_mₑ": {"at 2° from the normal to the ab plane": 1.5, "along b": 2.6, "at 2° from a": 4.2}, "electron_density_of_states_mass_mₑ": 2.3, "effective_density_of_conduction_states_at_300_K_per_cm3": 8.6e+19, "conduction_bottom_at": "Γ", "distance_to_the_next_conduction_band_eV": 0.03, "hole_mass_mₑ": 24, "hole_masses_by_direction_mₑ": {"along b": 11, "at 2° from c": 48, "at 2° from the normal to the bc plane": "over 50"}, "hole_density_of_states_mass_mₑ": 21, "effective_density_of_valence_states_at_300_K_per_cm3": 2.4e+21, "valence_top_at": "zone-boundary point k = (0.5, 0, 0)", "distance_to_the_next_valence_band_eV": 0.0}, "ground_state": {"method": "r²SCAN", "program": "dft", "energy_above_hull_meV_per_atom": 50, "magnetic_order": "none"}, "notes_on_the_results": {"notes": ["Holes, whose edge lies at the zone-boundary point k = (0.5, 0, 0): 11.0 mₑ along b, 48.5 at 2° from c and 87 at 2° from the normal to the bc plane, with a harmonic mean of 24.4. Their density-of-states mass, with all bands and valleys, is 20.8 mₑ. At the edge's own wavevector, the next band lies 0.07 eV lower. Among the states within 0.1 eV of the edge, that vertical distance falls to zero."]}, "run_times": {"this_property": ["r²SCAN single point with band energies, 6 runs (48 atoms, 18 k-points): from 11 s (bands at 1 k-point) to 83 s (bands at 320 k-points) on 16 vCPUs (AMD EPYC), summing to 4.4 min.", "BoltzTraP2, band interpolation and Boltzmann transport (48 atoms, 8 bands, 391 irreducible k-points): 3 s on 4 vCPUs (Intel Xeon).", "Together these used 71 vCPU-minutes."]}}